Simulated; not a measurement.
{"formula": "NiPdPtZn", "space_group": "I-4m2", "property": "relaxed structure and formation energy", "method": {"name": "r²SCAN", "program": "our DFT code", "known_error": "On magnetic metals in our tests, it missed measured formation enthalpies by 0.08 eV per atom and volumes by 2% on average. Its competing phases and elements may have used any of our builds. Put on one zero, their energies agreed within 0.13 meV per atom in nine of ten, but about one magnetic run in fifty ended in another state."}, "notes": ["A learned potential took the relaxation's first steps, and DFT finished it. No distortion of lower symmetry was looked for, except any that an order of spins or orbitals brings, so the crystal may be unstable against one.", "The values with spin–orbit coupling rest on a further run, with no atom moved and the spins started along c. All the others leave it out. In our tests on six compounds, our DFT code and VASP differed by 0.01 eV per atom on average in the coupling's effect on the formation energy.", "The hull is built from a list of measured and predicted phases of these elements, in the same method. Most of those were relaxed by a learned potential and then loosely by DFT, which in a few left the potential's cell as it was.", "In our tests the cohesive energies of 22 transition metals missed by 0.4 eV per atom on average, and a compound carries its elements' errors in proportion.", "The states at the Fermi level are averaged over about 0.1 eV.", "Our list of phases has no other structure of this formula, so none was compared.", "r²SCAN can give a metal moments that are too large, or that the real one lacks, and can choose the wrong order."], "structure": {"cell": {"a": 3.954, "c": 6.93}, "sites": [["Ni", "2a", 0, 0, 0], ["Pd", "2c", 0, 0.5, 0.25], ["Pt", "2d", 0, 0.5, 0.75], ["Zn", "2b", 0, 0, 0.5]], "relaxed_in": "r²SCAN", "before_relaxation": {"source": "a calculated one from the Alexandria database", "space_group": "I-4m2", "cell": {"a": 3.98, "c": 7.054}, "sites": [["Ni", "2a", 0, 0, 0], ["Pd", "2c", 0, 0.5, 0.25], ["Pt", "2d", 0, 0.5, 0.75], ["Zn", "2b", 0, 0, 0.5]]}}, "values": {"formation_energy_eV_per_atom": -0.336, "energy_above_hull_meV_per_atom": 41, "cohesive_energy_eV_per_atom": 4.31, "band_gap_eV": 0.0, "states_at_fermi_level_per_eV_per_atom": 0.74, "unenhanced_sommerfeld_coefficient_mJ_per_K2_per_mol_of_atoms": 1.74, "density_g_per_cm3": 13.05, "volume_Å3_per_atom": 13.54, "magnetic_order": "ferromagnetic", "kind_of_order_is_decided_in_this_method": true, "net_moment_μB_per_formula_unit": 1.3, "formation_energy_with_spin_orbit_eV_per_atom": -0.324, "band_gap_with_spin_orbit_eV": 0.0, "states_at_fermi_level_with_spin_orbit_per_eV_per_atom": 0.72, "dimensions_of_bonding": 3, "is_polar": false, "nearest_neighbours_Å": {"Ni–Pd": 2.63, "Ni–Pt": 2.63, "Pd–Zn": 2.63}, "neighbours": {"Ni": "4 Pd at 2.63 Å, 4 Pt at 2.63 Å and 4 Zn at 2.80 Å [cuboctahedron]", "Pd": "4 Ni at 2.63 Å, 4 Zn at 2.63 Å and 4 Pt at 2.80 Å [cuboctahedron]", "Pt": "4 Ni at 2.63 Å, 4 Zn at 2.63 Å and 4 Pd at 2.80 Å [cuboctahedron]", "Zn": "4 Pd at 2.63 Å, 4 Pt at 2.63 Å and 4 Ni at 2.80 Å [cuboctahedron]"}, "shortest_distances_of_other_pairs_Å": {"Ni–Ni": 3.95, "Pd–Pd": 3.95, "Pt–Pt": 3.95, "Zn–Zn": 3.95}, "lowest_mixture_of_other_formulas": [{"formula": "Pd2Zn", "space_group": "Pnma", "share_of_atoms": 0.375, "formation_energy_eV_per_atom": -0.48, "structure_is_from": "the Materials Project"}, {"formula": "Ni3Pt", "space_group": "Pm-3m", "share_of_atoms": 0.25, "formation_energy_eV_per_atom": -0.09, "structure_is_from": "the Materials Project"}, {"formula": "PtZn", "space_group": "P4/mmm", "share_of_atoms": 0.25, "formation_energy_eV_per_atom": -0.632, "structure_is_from": "the Materials Project"}, {"formula": "NiPt", "space_group": "P4/mmm", "share_of_atoms": 0.125, "formation_energy_eV_per_atom": -0.132, "structure_is_from": "the Materials Project"}], "energy_above_that_mixture_meV_per_atom": 41}, "notes_on_the_results": {"notes": ["The formation energy is relative to ferromagnetic fcc Ni, fcc Pd (ferromagnetic in r²SCAN, unlike the real metal; the moments lower that metal by about 10 meV per Pd atom), fcc Pt and hcp Zn."]}, "run_times": {"relaxation_and_ground_state": ["The learned potential PET-OMat, first guess at the structure, which DFT may not use (4 atoms): 7 s on 4 vCPUs (AMD EPYC).", "Our DFT code, r²SCAN single point, 10 runs: from 8 s (4 atoms, 200 k-points, spin-polarised) to 47 s (16 atoms, 200 k-points, spin-polarised, light settings) on 4 vCPUs (AMD EPYC), summing to 3.5 min.", "Our DFT code, r²SCAN single point, 5 runs (spin-polarised): from 16 s (8 atoms, 500 k-points, light settings) to 38 s (8 atoms, 1,944 k-points) on 16 vCPUs (AMD EPYC), summing to 2.2 min.", "Our DFT code, r²SCAN relaxation (4 atoms, 800 k-points, spin-polarised, 5 steps): 21 s on 4 vCPUs (AMD EPYC).", "Our DFT code, r²SCAN relaxation, 2 runs (spin-polarised, 5 steps): 20 s (8 atoms, 392 k-points) and 29 s (4 atoms, 3,888 k-points) on 16 vCPUs (AMD EPYC).", "Our DFT code, r²SCAN single point with band energies (4 atoms, 3,888 k-points, bands at 336 k-points, spin-polarised): 21 s on 16 vCPUs (AMD EPYC).", "Our DFT code, r²SCAN single point with density of states (4 atoms, 15×15×15 k-mesh, spin-polarised): 19 s on 16 vCPUs (AMD EPYC).", "Our DFT code, r²SCAN+SOC single point with density of states (4 atoms, 15×15×15 k-mesh): 46 s on 16 vCPUs (AMD EPYC).", "Together these used 88 vCPU-minutes."]}}